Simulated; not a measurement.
{"formula": "Ba3In2O6", "space_group": "I4/mmm", "property": "vacancy", "of": {"defect": "In vacancy", "charge": 0}, "method": {"name": "r²SCAN supercell, relaxed in a fixed cell", "program": "dft", "known_error": "In 25 pure metals the vacancy's energy was 0.3 eV from the measured one on average and up to 1.1 eV off, and five vacancies other than O's in compounds with a gap were 0.2 to 1.1 eV too low; no alloy or metallic compound was checked, and of magnetic compounds only two oxides, whose O vacancies were 0.3 and 0.9 eV too high."}, "notes": ["It is in a supercell of 99 atoms that repeats every 12.6 Å.", "In the compound the chemical potential of In is at most its element's, and wherever it is lower, the vacancy costs less by as much.", "Only the neutral defect was calculated, though in a crystal with a gap a charged one may cost less.", "The remaining notes are on the crystal's structure and ground state.", "The gap of an oxide of Zn, Cd, In or tetravalent Sn in r²SCAN is often half the real one."], "values": {"formation_energy_with_its_atom_put_in_its_element_eV": 6.78, "the_same_with_no_atom_moved_eV": 8.37, "element_as": "tetragonal In (space group I4/mmm)", "change_of_net_moment_muB": 1.0}, "structure": {"cell": {"a": 4.203, "c": 21.653}, "sites": [["Ba", "2a", 0, 0, 0], ["Ba", "4e", 0, 0, 0.1831], ["In", "4e", 0, 0, 0.3977], ["O", "4e", 0, 0, 0.3016], ["O", "8g", 0, 0.5, 0.084]], "relaxed_in": "r²SCAN", "starting_structure": "a measured one from the Crystallography Open Database"}, "ground_state": {"method": "r²SCAN", "program": "dft", "energy_above_hull_meV_per_atom": 0, "magnetic_order": "none"}, "notes_on_the_results": {"notes": ["Relaxing moves the nearest atoms: 5 O by between 0.60 Å inwards and 0.23 Å outwards. That counts only the distance from the site, and the whole move is up to 1.70 Å. The only distance that shortens by 0.4 Å or more, to under 3.6 Å, is O–O, from 3.25 to 1.33 Å.", "The crystal's gap in r²SCAN is 1.36 eV, and the vacancy leaves 1.0 empty states in it, about 0.7 eV above the valence band.", "One Ba lies 9.1 Å away, about as far as the supercell reaches, yet its bond to one O, which is 7.6 Å from the defect, goes from 3.00 to 3.21 Å. So the distortion may be that of the defect and its copies together, and a lone one's may differ. A learned potential (PET-OMat) gave DFT its first guess. It also pushed the atoms around this vacancy to look for other minima, and the lowest that it reached in that way led DFT to the form that counts. Such a search can miss a still lower one. Two further starting structures for DFT had a new bond between two of the vacancy's anions. Those gave no clearly lower form. Also relaxed: the same site from a starting structure with bonded anions, 0.33 eV higher (its largest move is O's 0.84 Å and its shortest new contact is O–O at 1.34 Å); the same site from its first guess, 0.57 eV higher (its largest move is Ba's 0.29 Å)."]}, "run_times": {"this_property": ["The learned potential PET-OMat, relaxations of a supercell with a vacancy (98 atoms, 1 defect position): 1.7 min on 16 vCPUs (AMD EPYC).", "r²SCAN relaxation in a fixed cell, 9 runs (9 k-points): from 42 s (98 atoms, 5 steps) to 3.4 min (98 atoms, spin-polarised, 7 steps) on 16 vCPUs (AMD EPYC), summing to 20 min.", "r²SCAN single point, 10 runs (98 atoms, spin-polarised): from 59 s to 2.3 min (both of those: 9 k-points) on 16 vCPUs, summing to 17 min.", "r²SCAN single point, 2 runs (11 atoms): 7 s (81 k-points) and 8 s (144 k-points) on 4 vCPUs (AMD EPYC).", "Together these used 10 vCPU-hours.", "Its runs, timed or not, include those on the perfect crystal, but not any shared ones behind its element's energy."]}}